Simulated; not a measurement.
{"formula": "EuBiW2O9", "space_group": "Pnma", "property": "a calculation that gave no result", "of": "the band gap in LAK, TASK, mTASK or HLE17, semilocal stand-ins for a hybrid", "method": {"name": "a meta-GGA made for gaps, starting from the crystal as relaxed in r²SCAN", "program": "VASP 6.6.1", "settings": {"functional": "mTASK"}, "in_general": "Each meta-GGA is self-consistent on the ground state's structure and magnetic order, without spin–orbit coupling. Against measured gaps, our mean signed errors for s–p semiconductors and for insulators over 4.5 eV were: TASK +0.1 and −0.5 eV, mTASK +0.4 and +0.5, LAK −0.2 and −2.4, HLE17 −0.3 and −1.7, and r²SCAN −0.6 and −2.5. All were low for oxides with empty d shells, and TASK averaged −0.7 in oxides and fluorides. VASP gives the levels, and our own scripts find the band edges. Any check in GPAW calls Libxc through a wrapper of our own for LAK and HLE17, and makes some of its PAW files afresh."}, "notes": ["Its times may leave out other runs that it had begun."], "structure": {"cell": {"a": 32.385, "b": 5.664, "c": 3.994}, "sites": [["Eu", "4c", 0.1671, 0.25, 0.2326], ["Bi", "4c", 0.0274, 0.25, 0.8008], ["W", "4c", 0.2942, 0.25, 0.2965], ["W", "4c", 0.4217, 0.25, 0.7946], ["O", "4c", 0.2404, 0.25, 0.2243], ["O", "4c", 0.298, 0.25, 0.7424], ["O", "4c", 0.4275, 0.25, 0.2406], ["O", "8d", 0.0284, 0.5225, 0.234], ["O", "8d", 0.1117, 0.5036, 0.2334], ["O", "8d", 0.1784, 0.0243, 0.729]], "relaxed_in": "r²SCAN", "starting_structure": "a measured one from the Crystallography Open Database"}, "notes_on_the_results": {"notes": ["It was stopped before it finished."]}, "run_times": {"this_calculation": ["VASP, mTASK ground state and band-edge search, including its r²SCAN start, unfinished (52 atoms, 36 k-points, spin-polarised): 20 h on 16 vCPUs (AMD EPYC)."]}}